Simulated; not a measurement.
{"formula": "La2Ni2O5", "space_group": "C2/c", "property": "magnetic ground state among collinear orders", "method": {"name": "r²SCAN+U (U = 2.4 eV on Ni)", "program": "dft", "known_error": "On oxides and halides with a U in our tests, it told rightly whether a magnet has a net moment or is an antiferromagnet in 158 of 184, missed measured ordered moments by 0.3 μB on average, and gave an order to 10 of 11 that really have none."}, "notes": ["The moments are spins alone, and a site's is that within a sphere whose radius is about 0.4 of its atom's shortest bond.", "A label such as Ni1 counts that element's sites, in the structure's order.", "In our tests on oxides of divalent Mn or Ni, the gap in r²SCAN with a U was mostly too narrow, by up to 1.8 eV."], "caution": "Some of these results are doubtful; see the notes after them.", "structure": {"cell": {"a": 7.843, "b": 7.814, "c": 7.506, "beta": 94.43}, "sites": [["La", "8f", 0.2484, 0.2382, 0.2493], ["Ni", "4a", 0, 0, 0], ["Ni", "4b", 0, 0.5, 0], ["O", "4e", 0, 0.5581, 0.25], ["O", "8f", 0.0314, 0.2327, 0.456], ["O", "8f", 0.2318, 0.0361, 0.9754]], "relaxed_in": "r²SCAN+U (U = 2.4 eV on Ni)", "starting_structure": "a calculated one from the Materials Project"}, "values": {"magnetic_order": "antiferromagnetic", "kind_of_order_is_decided_in_this_method": true, "net_moment_μB_per_formula_unit": 0.0, "site_moments_μB": {"Ni1": [0.1, -0.1], "Ni2": [1.62, -1.62]}, "list_of_orders": [{"order": "the ground state's order (spins opposed in all of the Ni2–Ni2 pairs at 3.75 Å and none at 5.54 Å)", "energy_meV_per_magnetic_atom": -24}, {"order": "spins opposed in all of the Ni2–Ni2 pairs at 3.75 Å and all at 5.54 Å", "energy_meV_per_magnetic_atom": -14.6}, {"order": "spins opposed in half of the Ni2–Ni2 pairs at 3.75 Å and none at 5.54 Å", "energy_meV_per_magnetic_atom": -12.2}, {"order": "spins opposed in half of the Ni2–Ni2 pairs at 3.75 Å and all at 5.54 Å", "energy_meV_per_magnetic_atom": -2.1}, {"order": "parallel spins", "energy_meV_per_magnetic_atom": 0}]}, "ground_state": {"method": "r²SCAN+U", "program": "dft", "energy_above_hull_meV_per_atom": 92}, "notes_on_the_results": {"notes": ["By their coarse meshes of k-points, the list's energies can be several meV off.", "Another structure of this formula, one from the Materials Project in space group Ima2, lies 15 meV per atom below the crystal.", "Spins are opposed in all of the Ni2–Ni2 pairs at 3.75 Å. The spins form alternating (001) layers, 3.7 Å apart. The pairs that O bridges at over 140° are Ni–O–Ni at 3.75 Å (153°), all opposed.", "This is the lowest state found from eight collinear starts. The list's distances and energies, per magnetic atom, are from rougher runs with fewer k-points, on the structure relaxed from parallel spins. With the full k-points, and relaxed only where that promised a gain, this state lies 25 meV per magnetic atom below parallel spins. The list leaves out further states, from −1.9 up. The atoms that count as magnetic here are half of the Ni.", "The electrons with a U may settle in several states, and this is the lowest that a search found in this cell."]}}